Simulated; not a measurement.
{"material": "amorphous SiO₂/largely crystalline HfO₂ with an oxide layer of 50% Ac and 50% Ge", "family": "dipole layers between amorphous silica and largely crystalline hafnia", "design": {"dopant": "Ge", "codopant": "Ac", "share": 50}, "added_cations_1e14_per_cm2": {"Ac": 3.63, "Ge": 3.63}, "method": "Learned potentials made this structure. NEP89 quenched the two films, and PET-MAD relaxed them, and then, with every mass set to 25 u, melted the middle of the stack at 5000 K, held it at 3200 K for 4.5 ps, cooled it to 1400 K in 9 ps and then to 100 K, and relaxed it. r²SCAN at 500 eV (PAW, Γ point, dipole correction) then relaxed it for up to 12 steps, towards 0.12 eV/Å. Atoms tagged 0 stayed where the potentials put them, and those tagged 2 moved as one body. The undoped stacks' and crystalline oxides' values were calculated beforehand in the DFT code, with the same PAW files. A threshold shift is the vacuum step of a blank, which is the same stack with a layer of HfO₂, less this stack's.", "check_against_measurements": "This method missed its check: for six elements, differences between mean shifts were 0.32 V off, where 0.25 was allowed and predicting no change gives 0.44. That supports a large change's direction, and not its size. The other quantities are unchecked. No measured shift was compared for Ac. No measured shift was compared for Ge.", "limits": "There is no silicon channel, gate metal or fixed charge, and the layer was put at the interface by hand. The potentials have no explicit long-range electrostatics. PET-MAD's energies favour large dipoles more than r²SCAN's do, so it probably exaggerates differences between layers. The slab's free faces can set its gap. The melt's height is fixed by an assumed volume for each oxide, which the added thickness mostly repeats.", "note": "This is one small glass. Its step scatters from glass to glass by 0.6 to 1.2 V, depending on the layer, so only the mean of many is a prediction. A state's shares are as the DFT code divides it among the atoms, and another division would give other shares.", "zero_of_the_shifts": "The blank only adds HfO₂ to HfO₂, which should shift nothing, yet its vacuum step lies 0.26 ± 0.05 V from that of the stack with no layer, for an unknown cause. So the zero of these shifts is unsure by about that much, and those from the blank were mostly more negative than the measured ones.", "threshold_shift_of_all_cells_V": {"mean": -0.442, "standard_error": 0.082, "cells": 124, "mean_from_the_stack_with_no_layer": -0.177}, "r2SCAN": {"vacuum_step_hafnia_less_silica_eV": -1.349, "slab_gap_eV": 3.758, "highest_filled_state_shares": {"O": 0.95, "Si": 0.0, "Hf": 0.05, "Ac": 0.0, "Ge": 0.0}, "lowest_empty_state_shares": {"O": 0.39, "Si": 0.0, "Hf": 0.61, "Ac": 0.0, "Ge": 0.0}, "threshold_shift_V": -0.034, "largest_force_left_eV_per_angstrom": 0.1, "dopants": {"Ac": {"effective_coordination_number": 6.41, "oxygen_bond_angstrom": 2.593, "share_of_its_oxygens_on_Si": 0.29, "share_of_its_oxygens_on_Hf": 0.71}, "Ge": {"effective_coordination_number": 4.02, "oxygen_bond_angstrom": 1.779, "share_of_its_oxygens_on_Si": 0.43, "share_of_its_oxygens_on_Hf": 0.43}}, "Si_O_Si_bridges": 42, "oxygens_on_one_Si": 12, "O_O_bonds": 0}, "structure_from_the_learned_potentials": {"cell_angstrom": [10.5, 10.5, 30.0], "elements": "O O O O O O O O Si O Si O O O Si O Si O O Si O Si O O Si Si Si O O O Si O O O Si O Si O O O Si O O O O O O O O Si Si Si Si O Si O O O O Si O O Si O Si O Si O O O Si Si Hf O O Hf Hf O O O O Hf O O O O O Hf O Hf O O O O Hf O O Hf O Hf O Hf O O O O O O Hf O O O O Hf Hf Hf O Hf O O Hf O O O Hf O Hf O O O Hf Hf O O Hf O Hf O O O Hf O Hf O Ac O O O Ac O Ge O O O O Ac O O O Ge Ge O O Ge Ac O", "tags": "0010101011011011001010000001111001010101011010001010001011110011101010112121222212122121111211212112121222112222121121221121221221221121111212111111111111111111111111", "positions_angstrom": [[5.346, 7.885, 5.788], [6.791, 5.822, 6.189], [8.428, 9.245, 13.043], [0.037, 2.566, 7.004], [7.161, 7.279, 14.27], [3.437, 4.273, 8.423], [9.216, 5.801, 13.0], [1.665, 0.792, 6.036], [3.848, 7.782, 11.825], [6.194, 0.74, 10.52], [1.586, 2.216, 6.798], [7.081, 4.824, 10.102], [10.295, 8.328, 11.41], [2.336, 8.826, 7.535], [7.214, 10.27, 9.694], [1.93, 3.662, 10.308], [7.77, 0.373, 6.637], [4.191, 5.452, 6.165], [8.13, 3.59, 12.136], [1.474, 7.513, 8.011], [4.698, 6.435, 15.128], [8.383, 5.905, 6.458], [7.542, 0.557, 8.232], [5.347, 9.317, 7.985], [9.937, 8.491, 6.248], [5.214, 8.133, 9.099], [2.143, 9.734, 6.174], [0.218, 3.659, 12.203], [4.127, 6.227, 12.194], [4.154, 8.13, 10.279], [9.429, 9.654, 11.83], [5.153, 6.782, 8.184], [8.458, 3.424, 8.324], [2.591, 4.089, 12.924], [2.932, 2.97, 9.238], [4.441, 0.974, 12.555], [5.375, 6.476, 6.587], [0.989, 10.216, 14.766], [8.534, 5.994, 8.084], [4.826, 8.363, 13.024], [9.028, 3.075, 6.826], [5.682, 3.083, 11.752], [9.581, 5.026, 10.387], [8.937, 9.77, 6.338], [1.227, 5.963, 11.664], [9.098, 7.178, 5.712], [3.725, 9.862, 5.732], [1.899, 6.135, 7.231], [8.616, 10.194, 10.542], [8.52, 4.809, 9.194], [7.617, 8.936, 14.419], [2.922, 4.879, 6.992], [5.168, 9.394, 6.356], [10.449, 7.977, 7.703], [1.858, 3.569, 14.284], [0.84, 8.941, 5.469], [6.652, 8.692, 9.789], [10.402, 0.35, 12.382], [0.535, 4.437, 14.715], [1.597, 4.381, 11.693], [6.382, 10.398, 5.923], [2.355, 1.893, 8.185], [0.259, 0.866, 13.898], [4.018, 2.116, 10.063], [6.729, 4.276, 11.597], [8.192, 1.866, 6.129], [5.04, 1.652, 11.234], [2.261, 3.598, 6.2], [1.565, 7.383, 9.606], [8.988, 4.465, 5.974], [9.424, 4.555, 11.965], [1.148, 7.499, 11.158], [3.986, 2.381, 24.106], [2.174, 1.605, 19.962], [2.697, 4.134, 24.476], [2.039, 7.881, 17.937], [1.321, 4.133, 23.006], [0.199, 9.383, 22.709], [7.978, 5.876, 22.515], [7.973, 9.378, 22.514], [8.966, 6.285, 18.773], [3.983, 9.381, 24.106], [7.484, 1.541, 17.001], [5.452, 5.882, 22.708], [5.137, 7.631, 24.527], [4.505, 0.508, 21.009], [2.725, 9.381, 22.523], [1.09, 3.124, 19.022], [2.683, 9.593, 16.913], [3.201, 0.288, 18.461], [1.548, 4.286, 20.854], [7.943, 7.63, 24.467], [4.663, 1.614, 15.845], [7.192, 0.508, 20.628], [1.32, 7.634, 23.007], [9.751, 7.728, 20.975], [2.692, 0.631, 24.477], [3.22, 5.521, 20.262], [2.885, 3.788, 15.479], [3.989, 5.881, 24.104], [8.568, 8.962, 15.732], [6.572, 4.133, 23.001], [4.658, 1.913, 18.69], [10.384, 7.634, 24.531], [5.139, 4.132, 24.528], [2.695, 7.634, 24.479], [0.125, 4.291, 17.494], [9.751, 0.316, 20.807], [9.232, 9.381, 24.098], [2.729, 5.885, 22.522], [0.201, 2.383, 22.71], [5.448, 9.383, 22.711], [7.237, 2.676, 19.442], [9.233, 2.382, 24.099], [4.761, 9.006, 20.518], [6.536, 0.863, 18.661], [5.135, 0.632, 24.53], [3.9, 2.322, 20.72], [7.942, 0.634, 24.463], [10.382, 0.632, 24.527], [3.824, 3.09, 17.042], [7.637, 4.318, 15.146], [7.944, 4.134, 24.476], [4.003, 7.241, 20.737], [6.565, 0.633, 22.998], [7.975, 2.39, 22.515], [8.506, 9.243, 20.541], [0.204, 5.884, 22.714], [10.386, 4.131, 24.529], [0.034, 8.484, 17.747], [1.318, 0.633, 23.005], [9.233, 5.88, 24.101], [1.625, 6.598, 16.412], [2.692, 9.194, 19.488], [6.567, 7.633, 22.997], [6.806, 6.778, 17.152], [8.589, 7.807, 17.455], [2.898, 4.106, 18.644], [8.054, 9.493, 18.507], [2.727, 2.379, 22.524], [10.216, 5.956, 20.307], [5.449, 2.383, 22.71], [8.844, 2.048, 20.519], [9.636, 3.956, 20.22], [8.012, 4.169, 17.753], [3.93, 6.843, 17.928], [5.129, 9.865, 18.646], [6.624, 8.18, 20.808], [10.177, 0.301, 16.904], [4.584, 4.187, 20.876], [0.458, 5.4, 16.175], [2.318, 8.286, 12.016], [9.333, 6.255, 15.877], [5.368, 4.466, 17.132], [2.071, 1.828, 17.456], [6.944, 1.856, 14.697], [9.423, 1.354, 14.69], [9.926, 1.929, 18.708], [6.41, 9.965, 14.612], [5.344, 6.604, 13.515], [5.155, 6.217, 16.856], [1.476, 2.002, 13.989], [1.444, 6.537, 19.481], [8.254, 5.782, 14.465], [3.566, 10.409, 14.533], [6.471, 5.395, 12.787]]}, "structure_after_r2SCAN": {"cell_angstrom": [10.5, 10.5, 30.0], "elements": "O O O O O O O O Si O Si O O O Si O Si O O Si O Si O O Si Si Si O O O Si O O O Si O Si O O O Si O O O O O O O O Si Si Si Si O Si O O O O Si O O Si O Si O Si O O O Si Si Hf O O Hf Hf O O O O Hf O O O O O Hf O Hf O O O O Hf O O Hf O Hf O Hf O O O O O O Hf O O O O Hf Hf Hf O Hf O O Hf O O O Hf O Hf O O O Hf Hf O O Hf O Hf O O O Hf O Hf O Ac O O O Ac O Ge O O O O Ac O O O Ge Ge O O Ge Ac O", "tags": "0010101011011011001010000001111001010101011010001010001011110011101010112121222212122121111211212112121222112222121121221121221221221121111212111111111111111111111111", "positions_angstrom": [[5.346, 7.885, 5.788], [6.791, 5.822, 6.189], [8.512, 9.162, 12.916], [0.037, 2.566, 7.004], [7.296, 7.115, 14.148], [3.437, 4.273, 8.423], [9.31, 5.664, 12.921], [1.665, 0.792, 6.036], [3.904, 7.648, 11.788], [6.221, 0.706, 10.45], [1.586, 2.216, 6.798], [7.09, 4.808, 10.076], [10.334, 8.209, 11.307], [2.336, 8.826, 7.535], [7.241, 10.226, 9.662], [1.845, 3.63, 10.202], [7.77, 0.373, 6.637], [4.191, 5.452, 6.165], [8.181, 3.455, 12.008], [1.474, 7.513, 8.011], [4.828, 6.277, 15.043], [8.383, 5.905, 6.458], [7.542, 0.557, 8.232], [5.347, 9.317, 7.985], [9.937, 8.491, 6.248], [5.214, 8.133, 9.099], [2.143, 9.734, 6.174], [0.261, 3.534, 12.134], [4.23, 6.098, 12.096], [4.158, 8.12, 10.268], [9.511, 9.558, 11.708], [5.153, 6.782, 8.184], [8.458, 3.424, 8.324], [2.709, 3.945, 12.738], [2.932, 2.97, 9.238], [4.513, 0.838, 12.463], [5.375, 6.476, 6.587], [1.161, 10.025, 14.521], [8.534, 5.994, 8.084], [4.93, 8.215, 12.952], [9.028, 3.075, 6.826], [5.723, 2.994, 11.704], [9.623, 4.971, 10.339], [8.937, 9.77, 6.338], [1.266, 5.871, 11.632], [9.098, 7.178, 5.712], [3.725, 9.862, 5.732], [1.899, 6.135, 7.231], [8.667, 10.123, 10.448], [8.52, 4.809, 9.194], [7.77, 8.754, 14.306], [2.922, 4.879, 6.992], [5.168, 9.394, 6.356], [10.449, 7.977, 7.703], [2.079, 3.366, 14.124], [0.84, 8.941, 5.469], [6.665, 8.654, 9.764], [10.537, 0.228, 12.185], [0.765, 4.21, 14.619], [1.615, 4.294, 11.629], [6.382, 10.398, 5.923], [2.355, 1.893, 8.185], [0.446, 0.711, 13.696], [4.016, 2.116, 10.051], [6.772, 4.173, 11.541], [8.192, 1.866, 6.129], [5.057, 1.587, 11.176], [2.261, 3.598, 6.2], [1.629, 7.324, 9.586], [8.988, 4.465, 5.974], [9.474, 4.428, 11.889], [1.204, 7.404, 11.14], [4.368, 2.099, 23.796], [2.522, 1.33, 19.723], [3.079, 3.852, 24.166], [2.232, 7.653, 17.778], [1.702, 3.851, 22.696], [0.58, 9.101, 22.4], [8.36, 5.594, 22.206], [8.354, 9.096, 22.205], [9.184, 6.06, 18.593], [4.364, 9.099, 23.797], [7.736, 1.297, 16.783], [5.833, 5.6, 22.398], [5.518, 7.349, 24.217], [4.882, 0.248, 20.711], [3.106, 9.099, 22.214], [1.449, 2.855, 18.746], [2.817, 9.363, 16.739], [3.49, 0.017, 18.25], [1.878, 4.001, 20.553], [8.324, 7.348, 24.158], [4.908, 1.346, 15.66], [7.554, 0.216, 20.407], [1.701, 7.352, 22.698], [10.081, 7.448, 20.774], [3.073, 0.349, 24.168], [3.57, 5.298, 19.943], [3.184, 3.564, 15.242], [4.37, 5.599, 23.794], [8.803, 8.714, 15.548], [6.953, 3.85, 22.691], [4.955, 1.631, 18.423], [10.765, 7.352, 24.221], [5.52, 3.85, 24.219], [3.076, 7.352, 24.169], [0.445, 4.206, 17.41], [10.134, 0.054, 20.475], [9.613, 9.099, 23.789], [3.11, 5.603, 22.213], [0.582, 2.101, 22.4], [5.829, 9.101, 22.401], [7.498, 2.377, 19.234], [9.615, 2.1, 23.79], [5.131, 8.725, 20.249], [6.846, 0.569, 18.414], [5.516, 0.35, 24.221], [4.285, 2.072, 20.42], [8.323, 0.352, 24.154], [10.763, 0.35, 24.218], [4.12, 2.821, 16.792], [7.82, 4.126, 15.019], [8.326, 3.852, 24.167], [4.373, 6.984, 20.527], [6.946, 0.351, 22.689], [8.357, 2.108, 22.206], [8.9, 8.982, 20.256], [0.585, 5.602, 22.405], [10.767, 3.848, 24.22], [0.245, 8.215, 17.626], [1.7, 0.351, 22.696], [9.614, 5.598, 23.792], [1.883, 6.449, 16.169], [3.01, 8.93, 19.284], [6.949, 7.351, 22.688], [7.0, 6.564, 16.965], [8.791, 7.555, 17.272], [3.214, 3.85, 18.374], [8.311, 9.296, 18.26], [3.108, 2.097, 22.214], [10.488, 5.675, 20.066], [5.83, 2.101, 22.4], [9.166, 1.788, 20.236], [9.833, 3.727, 20.107], [8.278, 3.92, 17.592], [4.147, 6.494, 17.858], [5.413, 9.578, 18.363], [6.997, 7.898, 20.504], [10.418, 0.045, 16.676], [4.938, 3.948, 20.555], [0.709, 5.24, 16.021], [2.378, 8.146, 12.026], [9.549, 6.048, 15.754], [5.632, 4.213, 16.916], [2.349, 1.603, 17.225], [7.115, 1.655, 14.468], [9.627, 1.188, 14.509], [10.199, 1.79, 18.423], [6.549, 9.74, 14.548], [5.457, 6.473, 13.434], [5.366, 5.954, 16.723], [1.668, 1.828, 13.775], [1.751, 6.318, 19.321], [8.385, 5.622, 14.398], [3.722, 10.125, 14.404], [6.554, 5.255, 12.742]]}, "run_times": ["melt and quench of 2 cells with the learned potential PET-MAD, 64 runs (166 atoms): 2,563 to 6,130 s each on 4 vCPUs (AMD EPYC, Intel Xeon).", "r²SCAN relaxation, 128 runs (166 atoms): 280 to 3,673 s each on 16 vCPUs (AMD EPYC, Intel Xeon).", "HSE06 single point, 4 runs (166 atoms): 729 to 1,142 s each on 16 vCPUs (AMD EPYC)."]}